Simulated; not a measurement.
{"formula": "MnPtF6", "space_group": "R-3", "property": "magnetic ordering temperature, exchange couplings and magnons", "method": {"name": "r²SCAN+U (U = 1.7 eV on Mn) fit to collinear orders' energies, with a classical Monte Carlo", "program": "The DFT code and UppASD 6.0.2", "known_error": "On oxides and fluorides with a U it was mostly too low, and came within a quarter of the measured ordering temperature for 7 of 9 in our first test but only 1 of 11 in a second, where it gave 0.1 to 2 times the measured one, and it was far too high for a ferromagnetic iodide."}, "notes": ["The couplings are from the energies of collinear orders, with the relaxed crystal held. 18 runs were made, in cells of up to 32 atoms. The k-meshes have 24 to 49 points.", "The magnons are from linear spin-wave theory without anisotropy.", "The Curie–Weiss temperature is much rougher than an ordering temperature, and can have the wrong sign where couplings compete.", "A coupling's neighbours are the number of such pairs that an atom of its first site has, on average.", "With the same couplings, quantum spins S would have mean-field and Curie–Weiss temperatures (S + 1)/S times as large as these classical ones.", "With a U the couplings and magnons may still be too strong. Classical spins order too low, which can hide that in the temperature.", "The values leave out spin–orbit coupling.", "The remaining notes are on the crystal's structure and ground state.", "In our tests on five chlorides and bromides, the gap in r²SCAN with a U was up to 1.5 eV too narrow. We have tested no fluoride, whose gap may be several eV too narrow.", "r²SCAN+U can choose the wrong magnetic order, or give one to a crystal that really has none."], "structure": {"cell": {"a": 5.079, "c": 14.205}, "sites": [["Mn", "3a", 0, 0, 0], ["Pt", "3b", 0, 0, 0.5], ["F", "18f", 0.0152, 0.3637, 0.2472]], "relaxed_in": "r²SCAN+U (U = 1.7 eV on Mn)", "starting_structure": "a measured one from the Crystallography Open Database"}, "values": {"neel_temperature_K": 17, "mean_field_temperature_K": 22, "curie_weiss_temperature_K": -24, "model_keeps_the_order": true, "magnon_bandwidth_meV": 2.5, "fastest_magnon_speed_km_per_s": 1.6, "mean_spins_with_what_they_induce_μB": {"Mn": 5.0}, "chief_couplings": [{"pair": "Mn–Mn", "distance_Å": 5.08, "neighbours": 6, "spins": "67% opposed", "J_meV": -0.22}, {"pair": "Mn–Mn", "distance_Å": 5.57, "neighbours": 6, "spins": "33% opposed", "J_meV": 0.05}, {"pair": "Mn–Mn", "distance_Å": 7.54, "neighbours": 6, "spins": "opposed", "J_meV": -0.86}]}, "ground_state": {"method": "r²SCAN+U", "program": "dft", "energy_above_hull_meV_per_atom": 0, "magnetic_order": "antiferromagnetic"}, "notes_on_the_results": {"notes": ["They are fitted to E = −Σ J e·e over pairs of unit vectors, so a positive J favours parallel spins. There are 6 couplings, out to 9.1 Å, which take in those of longer bonds. Of the couplings, 3 are too small to tell from none, and taken as none. The fit misses the energies by 0.02 meV per spin, where those energies span 5.9 meV per spin.", "All of one atom's couplings add up to: Mn +5.70 meV. In such a sum each counts as positive where it favours this order. In the model, parallel spins lie 5.9 meV per spin above this order, with the structure held.", "In the model this order is stable against every small turn, so no spiral, canting or other order lies lower."]}, "run_times": {"this_property": ["r²SCAN+U single point, 16 runs (spin-polarised): from 7 s (16 atoms, 48 k-points) to 51 s (32 atoms, 24 k-points) on 16 vCPUs, summing to 7.1 min.", "r²SCAN+U single point, 2 runs (16 atoms, 49 k-points, spin-polarised): 38 s each on 4 vCPUs (Intel Xeon).", "UppASD, classical Heisenberg Monte Carlo temperature scan with the model's ground state and spin waves (2 spins and 18 couplings per cell, supercells of some thousands of spins): 16 s on 16 vCPUs (Intel Xeon).", "Together these used 2.0 vCPU-hours."]}}